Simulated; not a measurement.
{"formula": "ZrCoNiSi2", "space_group": "I-4m2", "property": "plasma frequency and Fermi velocity", "method": {"name": "r²SCAN", "program": "The DFT code and BoltzTraP2 26.3.1", "known_error": "In our tests on 28 metals, its plasma frequencies missed the measured ones by 13% in the median and were mostly too high, most of all in the magnets Fe and FeSn, at 1.7 and 2.6 times the measured."}, "notes": ["BoltzTraP2 interpolated the bands from 3510 irreducible k-points. The sums over the Fermi surface are at 300 K, without spin–orbit coupling. The plasma frequency is Drude's, unscreened. All electrons are taken to have one mean free path λ, which isn't calculated. Correlations that make electrons heavier are left out.", "These are the figures of the magnetic order that is given, and can change much with that order.", "The remaining notes are on the crystal's structure and ground state.", "r²SCAN can give a metal moments that are too large, or that the real one lacks, and can choose the wrong order."], "structure": {"cell": {"a": 3.759, "c": 9.598}, "sites": [["Zr", "2a", 0, 0, 0], ["Co", "2c", 0, 0.5, 0.25], ["Ni", "2d", 0, 0.5, 0.75], ["Si", "4e", 0, 0, 0.3778]], "relaxed_in": "r²SCAN", "starting_structure": "a calculated one from the Alexandria database"}, "values": {"plasma_frequency_eV": 3.04, "rms_fermi_velocity_1e5_m_per_s": 3.57, "resistivity_times_mean_free_path_1e-16_ohm_m2": 20.7, "lowest_plasma_frequency_eV": 2.61, "highest_plasma_frequency_eV": 3.23, "resistivity_times_mean_free_path_along_best_axis_1e-16_ohm_m2": 19.0, "resistivity_times_mean_free_path_along_worst_axis_1e-16_ohm_m2": 25.4}, "ground_state": {"method": "r²SCAN", "program": "dft", "energy_above_hull_meV_per_atom": 0, "magnetic_order": "antiferromagnetic"}, "notes_on_the_results": {"notes": ["The plasma frequency is 3.23 eV in the ab plane and 2.61 along c, with a root mean square of 3.04. On their own k-mesh, these sums have 0.37 states per eV and atom at the Fermi level.", "The resistivity times λ is 19.0 × 10⁻¹⁶ Ω m² in the ab plane and 25.4 along c, with a harmonic mean of 20.7."]}, "run_times": {"this_property": ["r²SCAN single point with band energies, 23 runs (20 atoms, 400 k-points, spin-polarised): from 46 s (bands at 44 k-points) to 3.4 min (bands at 324 k-points) on 16 vCPUs (AMD EPYC), summing to 54 min.", "BoltzTraP2, band interpolation and Boltzmann transport, 5 runs (20 atoms, 16 bands): from 4 s (44 irreducible k-points) to 29 s (1,296 irreducible k-points) on 4 vCPUs (AMD EPYC), summing to 51 s.", "BoltzTraP2, band interpolation and Boltzmann transport (20 atoms, 16 bands, 3,510 irreducible k-points): 2.2 min on 32 vCPUs (AMD EPYC).", "Together these used 16 vCPU-hours."]}}